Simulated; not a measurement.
{"formula": "PbTi4(PO4)6", "space_group": "R-3", "property": "orbital make-up of the electronic states", "method": {"name": "r²SCAN, with Löwdin's projections of the states", "program": "our DFT code", "known_error": "In our tests on 61 crystals, our DFT code and VASP agreed within 0.05 eV on a centre and 1 point on a share nine times in ten, but another choice of orbitals often changes a share by 10 to 60% of itself, and typically moves a centre by 0.1 eV, or by 0.3 for an early metal's d and 0.7 for a metal's p."}, "notes": ["Our DFT code projects the states on free atoms' orbitals, made orthogonal by Löwdin's method, and our own script averages over energy, so counts and shares are approximate.", "A shell's centre is the mean energy of the middle 80% of its filled states, over all its element's atoms, and its marks are the means around their 10% and 90% points. Its count includes its share of the bonds, so a formally empty shell has one too.", "What a shell has below the lowest energy that is counted, as in the 2s bands of N, O and F, is left out, so its count can be short.", "Energies are from the valence-band top, and states are counted down to −12 eV, or −17 for Pb 6s. A shell may have gaps between its marks, so its centre is a mean and needn't be a level. Weight in a distant band can pull a mark far out, and the centre too.", "The shares of the highest filled and the lowest empty state are means over any states that are degenerate with them. Those within 0.3 eV can differ, since a flatter band nearby can outweigh that state.", "The rest of the states lies in shells that aren't named, such as most elements' outer s, or in no orbital, as between the atoms. Most metals' empty p shells aren't projected on, so their neighbours' counts and shares take in part of that weight.", "These states are calculated without spin–orbit coupling, which would split Pb 6p.", "The remaining notes are on the crystal's structure and ground state.", "In a wide-gap oxide of Ti, V, Nb, Ta, Mo or W, the gap in r²SCAN is typically 0 to 15% below the measured edge of absorption, by our tests."], "structure": {"cell": {"a": 8.339, "c": 22.755}, "sites": [["Pb", "3a", 0, 0, 0], ["Ti", "6c", 0, 0, 0.1497], ["Ti", "6c", 0, 0, 0.3544], ["P", "18f", 0.0025, 0.2848, 0.7482], ["O", "18f", 0.0114, 0.1878, 0.0916], ["O", "18f", 0.0171, 0.8205, 0.1945], ["O", "18f", 0.0693, 0.217, 0.3999], ["O", "18f", 0.0755, 0.2174, 0.6979]], "relaxed_in": "r²SCAN", "starting_structure": "a calculated one from the Materials Project"}, "values": {"filled_shells": {"Pb 6s": {"electrons_per_atom": 1.9, "centre_eV": -4.77, "lower_mark_eV": -7.5, "upper_mark_eV": -0.4}, "Pb 6p": {"electrons_per_atom": 0.7, "centre_eV": -3.34, "lower_mark_eV": -6.6, "upper_mark_eV": -1.3}, "Ti 3d": {"electrons_per_atom": 1.9, "centre_eV": -3.78, "lower_mark_eV": -7.0, "upper_mark_eV": -1.1}, "P 3p": {"electrons_per_atom": 1.0, "centre_eV": -5.07, "lower_mark_eV": -6.1, "upper_mark_eV": -2.3}, "O 2p": {"electrons_per_atom": 5.0, "centre_eV": -2.77, "lower_mark_eV": -6.3, "upper_mark_eV": -0.4}}, "shares_within_0.3_eV_of_the_valence_band_top_percent": {"O 2p": 96, "Pb 6s": 2, "Ti 3d": 1, "the rest": 1}, "shares_within_0.3_eV_of_the_conduction_band_bottom_percent": {"Ti 3d": 81, "O 2p": 12, "P 3p": 2, "Pb 6p": 1, "the rest": 3}, "shares_of_the_highest_filled_state_percent": {"O 2p": 89, "Pb 6s": 8, "Ti 3d": 2, "the rest": 1}, "shares_of_the_lowest_empty_state_percent": {"Ti 3d": 83, "O 2p": 9, "P 3p": 3, "Pb 6p": 1, "the rest": 4}}, "ground_state": {"method": "r²SCAN", "program": "our DFT code", "energy_above_hull_meV_per_atom": 0, "magnetic_order": "none"}, "run_times": {"this_property": ["Our DFT code, r²SCAN single point with density of states (35 atoms, 4×4×4 k-mesh, 8×8×8 k-mesh for the density of states): 47 s on 16 vCPUs (AMD EPYC)."]}}